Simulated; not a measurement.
{"formula": "VFeRuGa", "space_group": "F-43m", "property": "Bader charges", "method": {"name": "r²SCAN, with Bader's analysis of the density", "program": "our DFT code", "known_error": "In our tests on over 100 crystals, our DFT code's and VASP's mean charges of an element differed by 0.01 e in the median, and by about 0.3 e at most, in perchlorates, where our DFT code's match a calculation with all the electrons."}, "notes": ["A Bader charge is not an oxidation state: in a salt it's usually smaller, and in an alloy it also counts how the atoms share the space.", "Our own script averages the atoms' charges, and gives any maximum of the density on a bond between two like atoms of a non-metal or metalloid to those atoms.", "Electrons between the atoms, as in an electride, count as an atom's unless the density has a maximum there.", "The remaining notes are on the crystal's structure and ground state.", "r²SCAN puts the magnetic metals Cr, Fe and Co too low in energy beside many of their compounds, so one that has been made can seem unstable, most of all where that element is among its competing phases."], "caution": "The crystal's structure or ground state is in some doubt; see the notes after the results.", "values": {"mean_charges_e": {"V": 1.11, "Fe": -0.27, "Ru": -1.04, "Ga": 0.2}, "mean_basin_volumes_Å3": {"V": 9.3, "Fe": 12.2, "Ru": 17.0, "Ga": 11.6}}, "structure": {"cell": {"a": 5.853}, "sites": [["V", "4a", 0, 0, 0], ["Fe", "4c", 0.25, 0.25, 0.25], ["Ru", "4d", 0.75, 0.75, 0.75], ["Ga", "4b", 0.5, 0.5, 0.5]], "relaxed_in": "r²SCAN", "starting_structure": "a calculated one from the Open Quantum Materials Database"}, "ground_state": {"method": "r²SCAN", "program": "our DFT code", "energy_above_hull_meV_per_atom": 57, "magnetic_order": "antiferromagnetic"}, "notes_on_the_results": {"notes": ["The remaining notes are on the crystal's structure and ground state.", "Only some starts reach its moments, and DFT often gives such a metal moments that the real one lacks, so this one's may not be real."]}, "run_times": {"this_property": ["Our DFT code, r²SCAN single point with Bader charges (8 atoms, 2,048 k-points, spin-polarised): 1.9 min on 16 vCPUs (AMD EPYC)."]}}